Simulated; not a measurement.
{"formula": "LiInGe2O6", "space_group": "C2/c", "property": "band gap", "method": {"name": "HSE06, without phonons or spin–orbit coupling, but for the values that name the coupling", "program": "dft", "known_error": "In our tests on crystals other than halides to which it gave 4 to 6 eV, HSE06 missed 14 measured band gaps by 0.4 eV on average, nearly always too narrow, and 28 edges of absorption by as much, either way."}, "notes": ["Coordinates of k are in the reciprocal axes of the conventional cell."], "structure": {"cell": {"a": 10.005, "b": 9.237, "c": 5.543, "beta": 109.08}, "sites": [["Li", "4e", 0, 0.2356, 0.25], ["In", "4e", 0, 0.8941, 0.25], ["Ge", "8f", 0.1959, 0.4123, 0.7288], ["O", "8f", 0.1172, 0.0807, 0.1523], ["O", "8f", 0.1241, 0.247, 0.6125], ["O", "8f", 0.1374, 0.4557, 0.9876]], "relaxed_in": "r²SCAN", "starting_structure": "a calculated one from the Alexandria database"}, "values": {"band_gap_eV": 4.43, "gap_type": "indirect", "valence_top_at": "zone-boundary point k = (1, 0, 0)", "conduction_bottom_at": "Γ", "least_direct_gap_eV": 4.65, "least_direct_gap_at": "Γ", "band_gap_with_spin_orbit_eV": 4.43}, "ground_state": {"method": "r²SCAN", "program": "dft", "energy_above_hull_meV_per_atom": 5, "band_gap_eV": 3.32, "magnetic_order": "none"}, "notes_on_the_results": {"notes": ["Spin–orbit coupling doesn't change the gap in r²SCAN on this structure, and so is taken not to change HSE06's."]}, "run_times": {"this_property": ["HSE06 single point with band energies (20 atoms, 24 k-points, bands at 3 k-points): 12 s on 16 vCPUs (AMD EPYC).", "r²SCAN+SOC single point with band energies (20 atoms, 36 k-points, with a search for the band edges over many further k-points): 9 s on 16 vCPUs (AMD EPYC).", "Together these used 5.6 vCPU-minutes.", "Of these, the runs added for a study of the band edges with spin–orbit coupling (methods run: r²SCAN+SOC) used 2.4 vCPU-minutes.", "A calculation may also rest on runs that weren't added for it."]}}